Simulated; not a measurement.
{"formula": "GeS2", "space_group": "P2_1/c", "property": "relaxed structure and ground state", "method": {"name": "HSEsol", "program": "dft", "in_general": "The crystal is relaxed with density functional theory in a plane-wave PAW code, using HSEsol, a hybrid of PBEsol with a quarter of exact exchange at short range, with spin. DFT starts from a learned potential's guess (PET-MAD or PET-OMat) where that lies near the starting structure, and from the starting structure too where the guess goes far. A few collinear magnetic orders are tried wherever a moment survives, and the relaxation keeps the starting symmetry unless such an order lowers it. All this is at 0 K, for perfectly ordered crystals, without zero-point energy, spin–orbit coupling, a Hubbard U or long-range dispersion forces. Here r²SCAN relaxes each crystal first and searches its magnetic orders. HSEsol then relaxes it again on a coarser k-mesh, and its energy is corrected to the usual mesh by the change that r²SCAN shows between the two. In HSE06, where we tested it, that leaves an error of about 2 meV per atom in an insulator, and up to 20 in a metal. Where both functionals give a crystal no moments and a gap of over 0.15 eV, and r²SCAN shows that the coarser mesh displaces its structure, that is corrected in the same way.", "caveats": ["HSEsol keeps HSE06's screening length, which HSE06's authors chose partly by its agreement with 13 solids' measured band gaps, and this crystal may have been among them."]}, "structure": {"cell": {"a": 6.727, "b": 16.159, "c": 12.161, "beta": 91.17}, "sites": [["Ge", "4e", 0.166, 0.1577, 0.283], ["Ge", "4e", 0.1584, 0.689, 0.7759], ["Ge", "4e", 0.3427, 0.1512, 0.7237], ["Ge", "4e", 0.3323, 0.4993, 0.7138], ["S", "4e", 0.0891, 0.1707, 0.6087], ["S", "4e", 0.1559, 0.6842, 0.2086], ["S", "4e", 0.1574, 0.6015, 0.6368], ["S", "4e", 0.224, 0.0421, 0.3761], ["S", "4e", 0.2729, 0.1161, 0.1207], ["S", "4e", 0.3419, 0.2406, 0.8604], ["S", "4e", 0.3457, 0.0255, 0.795], ["S", "4e", 0.4097, 0.6676, 0.8917]], "relaxed_in": "HSEsol", "starting_structure": "a measured one from the Crystallography Open Database", "before_relaxation": {"space_group": "P2_1/c", "cell": {"a": 6.72, "b": 16.101, "c": 11.436, "beta": 90.88}, "sites": [["Ge", "4e", 0.157, 0.1531, 0.2787], ["Ge", "4e", 0.1734, 0.6927, 0.7777], ["Ge", "4e", 0.3286, 0.1514, 0.7202], ["Ge", "4e", 0.3396, 0.5026, 0.7057], ["S", "4e", 0.0728, 0.1681, 0.6], ["S", "4e", 0.1687, 0.6773, 0.2141], ["S", "4e", 0.1767, 0.6091, 0.6236], ["S", "4e", 0.221, 0.037, 0.3774], ["S", "4e", 0.2708, 0.1126, 0.1067], ["S", "4e", 0.3274, 0.2436, 0.8631], ["S", "4e", 0.3339, 0.0255, 0.7989], ["S", "4e", 0.4211, 0.6684, 0.902]]}}, "values": {"volume_Å3_per_atom": 27.53, "density_g_per_cm3": 2.75, "formation_energy_eV_per_atom": -0.398, "band_gap_eV": 3.46, "least_direct_gap_eV": 3.46, "magnetic_order": "none"}, "measured": ["Measured at an unlisted temperature: a = 6.720 Å, b = 16.101 Å, c = 11.436 Å and β = 90.88° (Dittmar and Schäfer, Acta Crystallographica B 31, 2060, 1975; COD 2106673). The relaxed volume is 6.8% larger. In the measured cell, the relaxed fractional coordinates put every atom within 0.24 Å of its measured place."], "notes_on_the_results": {"notes": ["Relaxed GeS₂: space group P2_1/c, 48 atoms in the primitive cell, 27.53 Å³ per atom, 2.75 g/cm³", "Neighbours: Ge1, Ge2, Ge3 and Ge4 have 4 S at 2.20 to 2.22 Å [GeS₄ tetrahedron, angles 98 to 116°]. S1, S2, S3, S4, S5, S6, S7 and S8 have 2 Ge at 2.20 to 2.22 Å (82 to 101° apart). The shortest Ge–Ge distance is 2.90 Å.", "The strongest bonds, judged by their lengths, form layers, and the shortest contact between those is S–S at 3.64 Å.", "DFT ends in this structure both from the starting structure and from a learned potential's guess. Those two relaxations were in r²SCAN, from whose result HSEsol went on.", "Formation energy: −0.398 eV per atom, from Ge (space group Fd-3m) and orthorhombic S₈ (space group Fddd).", "Magnetism: no moments.", "r²SCAN had relaxed the crystal to 27.94 Å³ per atom.", "Band gap (HSEsol): 3.46 eV, direct, at Γ. On this structure r²SCAN's gap is 2.81 eV, and direct."]}, "run_times": {"this_calculation": ["The learned potential PET-MAD, first guess at the structure, which DFT may not use (48 atoms): 14 s on 4 vCPUs (Intel Xeon).", "r²SCAN single point, 3 runs (48 atoms): from 17 s to 30 s (both of those: 8 k-points, spin-polarised) on 16 vCPUs (AMD EPYC), summing to 67 s.", "r²SCAN single point (48 atoms, 4 k-points): 15 s on 4 vCPUs (AMD EPYC).", "r²SCAN relaxation, 3 runs (48 atoms): from 29 s (36 k-points, 2 steps) to 46 s (6 k-points, 6 steps) on 16 vCPUs, summing to 1.8 min.", "HSEsol relaxation (48 atoms, 4 k-points, 9 steps): 19 min on 32 vCPUs (AMD EPYC).", "r²SCAN single point with band energies, 2 runs (48 atoms, 8 k-points): 12 s (bands at 5 k-points) and 28 s (bands at 28 k-points) on 16 vCPUs (AMD EPYC).", "HSEsol single point (48 atoms, 4 k-points): 97 s on 32 vCPUs (AMD EPYC).", "Together these used 12 vCPU-hours."]}}